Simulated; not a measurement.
{"material": "amorphous Si₆₀B₃₂Al₈ oxynitride with 50% N", "family": "silicate glasses and oxynitrides", "design": {"base": "Si", "second": "Al", "second_percent": 8, "third": "B", "third_percent": 32, "fourth": null, "fourth_percent": 0, "nitrogen": 50}, "nominal_atomic_percent": {"Al": 3.28, "B": 13.11, "N": 29.51, "O": 29.51, "Si": 24.59}, "method": "One cell of this glass, which learned potentials quenched from the melt and DFT then relaxed. One cell's values scatter about the glass's. Springs kept the hot anions from pairing. So fast a quench leaves more disorder than a real glass has, and the composition may really crystallise or unmix. VASP then calculated the cells in r²SCAN+rVV10 at one k-point, without spin. A learned potential proposes how the ions follow a strain or a field, and directions in which it slides are pinned. That can leave one cell's modulus a fifth too high. The moduli are Voigt's averages, an upper bound. Neighbours are counted within 1.32 times the cation's usual distance to its three nearest anions, and their means are over the cations. The mean bond length averages each kind of bond's median. The formation energy is from the elements' crystals and molecules, with no correction. The electrons' responses are plain r²SCAN's. The spectrum is of independent electrons on a finer mesh, with the empty bands raised by HSE06's shift. Tauc's line is fitted where α is 30,000 to 200,000 per cm, and no gap is given where it ends well below the cells' lowest transitions. The index is at 633 nm, from ε∞ in a finite field, with that spectrum's dispersion.", "check_against_measurements": {"summary": "Against measurements on dense films and bulk glasses of oxides and oxynitrides, this method's mean error, and its root-mean-square error in a change, were: density 1% low and 5% (45 cases); Young's modulus 18% low and 21% (29 cases); index 1% high and 3% (34 cases); dielectric constant κ 3% low and 37% (76 cases); Tauc gap 13% low and 23% (31 cases, and 1 with no value). Over amorphous materials of all sorts, they were 1% high and 2% for 50 bond lengths, and 1% high and 13% for 53 coordination numbers. No formation energy or thermal conductivity was compared.", "properties": {"density": {"bar": "met", "least_change_taken_as_resolved": "12%"}, "Young's modulus": {"bar": "missed, with an error in a change of 21% (23% among films), against a bar of 11% and 64% for predicting no change", "least_change_taken_as_resolved": "26%"}, "refractive index": {"bar": "missed, with an error in a change of 4.1% among films, against a bar of 3.5% and 19% for predicting no change", "least_change_taken_as_resolved": "7%"}, "dielectric constant κ": {"bar": "missed, with an error in a change of 37% (45% among films), against a bar of 15% and 90% for predicting no change", "least_change_taken_as_resolved": "57%"}, "Tauc gap": {"bar": "missed, with an error in a change of 23%, against a bar of 9% and 39% for predicting no change", "least_change_taken_as_resolved": "26%"}, "mean bond length": {"bar": "missed, with an error in a change of 2.7% among films, against a bar of 2% and 22% for predicting no change", "least_change_taken_as_resolved": "4%"}, "mean coordination number": {"bar": "missed, with an error in a change of 13% (15% among films), against a bar of 10% and 69% for predicting no change", "least_change_taken_as_resolved": "17%"}}}, "caution": "Some of these results are doubtful; see the notes after them.", "atoms_in_the_cell": {"Al": 3, "B": 13, "N": 30, "O": 29, "Si": 25}, "density_g_per_cm3": 2.454, "youngs_modulus_gpa": 128.873, "mean_coordination": 3.634, "mean_bond_length_angstrom": 1.634, "formation_energy_ev_per_atom": -1.841, "static_dielectric_constant": 5.458, "refractive_index": 1.721, "tauc_gap_ev": 5.47, "bulk_modulus_gpa": 79.649, "shear_modulus_gpa": 52.373, "electronic_dielectric_constant": 2.901, "hse06_gap_between_levels_at_gamma_ev": 4.996, "failures": [], "structure_from_the_learned_potential": {"cubic_cell_side_angstrom": 10.71, "positions_angstrom": {"Al": [[2.615, 6.36, 8.306], [1.012, 7.513, 1.585], [7.374, 4.822, 5.191]], "B": [[8.993, 4.133, 3.388], [6.543, 10.387, 0.586], [1.534, 0.867, 0.162], [9.101, 6.866, 5.69], [5.274, 8.347, 0.952], [10.606, 5.001, 8.448], [0.305, 7.433, 8.789], [0.571, 10.022, 1.626], [4.517, 1.949, 8.498], [7.432, 3.363, 1.918], [9.828, 2.618, 4.951], [2.367, 8.88, 8.608], [9.79, 8.427, 0.11]], "N": [[7.239, 10.656, 1.823], [7.981, 5.879, 0.053], [10.449, 6.217, 1.81], [8.518, 9.295, 3.837], [7.904, 6.645, 5.062], [10.509, 9.938, 5.877], [1.002, 8.582, 8.115], [9.816, 7.631, 9.636], [4.712, 2.714, 9.71], [3.606, 9.292, 3.628], [9.414, 1.238, 5.158], [5.777, 9.302, 0.239], [0.564, 2.668, 5.015], [0.001, 4.159, 0.392], [10.138, 7.235, 6.338], [4.757, 7.401, 1.787], [4.824, 5.359, 10.66], [6.687, 3.478, 0.719], [5.468, 0.969, 8.046], [1.638, 0.171, 1.23], [2.281, 6.203, 1.284], [8.533, 4.275, 2.135], [2.986, 10.207, 8.362], [7.703, 9.34, 6.142], [3.67, 6.472, 4.144], [5.8, 8.486, 4.296], [9.139, 5.106, 8.414], [1.367, 1.603, 9.727], [9.049, 3.868, 4.656], [0.783, 6.113, 8.602]], "O": [[5.68, 0.562, 4.067], [1.094, 8.914, 2.732], [5.569, 9.015, 7.864], [3.315, 2.047, 7.858], [7.182, 2.433, 2.896], [7.792, 10.288, 8.57], [4.311, 4.685, 2.361], [4.296, 10.296, 6.014], [7.538, 7.511, 8.352], [7.899, 2.343, 8.615], [1.028, 1.097, 7.078], [3.028, 7.86, 9.201], [3.003, 6.802, 6.699], [1.312, 4.03, 2.802], [0.349, 8.853, 0.552], [1.648, 0.236, 4.495], [10.058, 10.57, 2.047], [5.106, 1.488, 1.632], [5.811, 4.708, 4.471], [1.317, 5.446, 5.013], [6.619, 4.635, 8.951], [8.717, 8.686, 0.933], [1.643, 8.213, 5.162], [6.596, 0.905, 10.404], [3.217, 3.784, 4.607], [0.451, 3.72, 8.47], [7.332, 3.938, 6.637], [3.506, 4.875, 8.365], [2.448, 3.877, 10.519]], "Si": [[8.541, 6.556, 9.221], [9.364, 5.24, 0.939], [2.103, 1.007, 8.227], [2.396, 6.632, 5.278], [5.649, 2.216, 0.292], [7.414, 8.309, 4.76], [4.558, 10.25, 7.611], [1.976, 9.463, 4.009], [3.859, 4.23, 9.747], [8.662, 9.767, 2.209], [1.023, 5.022, 1.558], [7.029, 0.987, 8.738], [0.482, 0.885, 5.545], [0.417, 8.548, 6.501], [4.889, 9.948, 4.575], [6.519, 4.957, 10.531], [1.575, 3.91, 4.419], [7.843, 3.947, 8.118], [0.987, 3.327, 9.947], [7.193, 8.981, 7.734], [6.305, 1.081, 2.695], [4.468, 7.804, 3.468], [3.958, 5.897, 1.324], [4.305, 4.829, 3.982], [8.974, 10.264, 5.275]]}}, "structure_relaxed_by_dft": {"cubic_cell_side_angstrom": 10.695, "positions_angstrom": {"Al": [[2.619, 6.344, 8.287], [1.005, 7.512, 1.6], [7.354, 4.804, 5.192]], "B": [[9.002, 4.166, 3.383], [6.527, 10.359, 0.584], [1.548, 0.868, 0.177], [9.105, 6.829, 5.689], [5.282, 8.313, 0.927], [10.601, 4.998, 8.424], [0.308, 7.43, 8.77], [0.559, 10.017, 1.614], [4.513, 1.952, 8.485], [7.41, 3.373, 1.934], [9.807, 2.625, 4.94], [2.369, 8.865, 8.601], [9.772, 8.416, 0.104]], "N": [[7.208, 10.627, 1.83], [7.962, 5.879, 0.039], [10.433, 6.215, 1.807], [8.509, 9.271, 3.833], [7.902, 6.621, 5.059], [10.502, 9.929, 5.853], [1.003, 8.581, 8.102], [9.805, 7.622, 9.619], [4.693, 2.703, 9.709], [3.606, 9.279, 3.62], [9.396, 1.244, 5.144], [5.769, 9.281, 0.216], [0.561, 2.67, 5.007], [10.684, 4.158, 0.388], [10.129, 7.223, 6.347], [4.779, 7.374, 1.791], [4.814, 5.361, 10.63], [6.674, 3.484, 0.731], [5.471, 0.977, 8.032], [1.646, 0.17, 1.245], [2.272, 6.21, 1.28], [8.503, 4.298, 2.144], [2.983, 10.199, 8.365], [7.703, 9.317, 6.14], [3.668, 6.456, 4.129], [5.798, 8.469, 4.298], [9.13, 5.098, 8.392], [1.367, 1.599, 9.726], [9.038, 3.881, 4.649], [0.785, 6.109, 8.571]], "O": [[5.68, 0.563, 4.084], [1.081, 8.903, 2.745], [5.561, 9.002, 7.858], [3.31, 2.043, 7.844], [7.167, 2.436, 2.908], [7.787, 10.266, 8.58], [4.291, 4.672, 2.339], [4.278, 10.268, 6.012], [7.52, 7.492, 8.332], [7.917, 2.332, 8.617], [1.018, 1.103, 7.074], [3.029, 7.837, 9.19], [3.012, 6.798, 6.686], [1.305, 4.026, 2.792], [0.351, 8.847, 0.553], [1.662, 0.254, 4.498], [10.032, 10.567, 2.039], [5.086, 1.491, 1.646], [5.809, 4.685, 4.442], [1.32, 5.441, 5.002], [6.608, 4.609, 8.93], [8.698, 8.673, 0.926], [1.656, 8.213, 5.161], [6.585, 0.915, 10.399], [3.216, 3.765, 4.595], [0.453, 3.709, 8.454], [7.326, 3.891, 6.622], [3.492, 4.851, 8.343], [2.43, 3.884, 10.507]], "Si": [[8.529, 6.548, 9.197], [9.341, 5.241, 0.942], [2.095, 1.009, 8.218], [2.402, 6.626, 5.265], [5.633, 2.219, 0.306], [7.413, 8.286, 4.76], [4.552, 10.241, 7.609], [1.979, 9.469, 3.999], [3.848, 4.219, 9.734], [8.638, 9.75, 2.206], [1.026, 5.02, 1.544], [7.028, 0.984, 8.739], [0.478, 0.895, 5.535], [0.419, 8.542, 6.487], [4.884, 9.93, 4.577], [6.504, 4.95, 10.509], [1.574, 3.9, 4.408], [7.842, 3.931, 8.104], [0.972, 3.317, 9.936], [7.184, 8.97, 7.729], [6.293, 1.081, 2.704], [4.475, 7.791, 3.456], [3.948, 5.898, 1.311], [4.299, 4.811, 3.96], [8.961, 10.253, 5.266]]}}, "notes_on_the_results": {"known_limit": "Over the 6 cells of amorphous Si₆₀B₃₂Al₈ oxynitride with 50% N, 11 of the 79 B atoms have only two neighbours. The learned potential's fast quench often leaves such atoms, so boron's coordination here, and the properties that depend on it, needn't be a real glass's. "}, "run_times": ["melt and quench on the learned potential PET-MAD-S 1.6 (with VASP's single points, to correct its pressure), 6 runs (100 atoms): 7,061 to 8,335 s each on 4 vCPUs (AMD EPYC).", "r²SCAN+rVV10 relaxation in VASP, 6 runs (100 atoms): 189 to 403 s each on 16 vCPUs (AMD EPYC, Intel Xeon).", "r²SCAN response to a field in VASP, 3 runs (100 atoms): 613 to 1,052 s each on 16 vCPUs (AMD EPYC, Intel Xeon).", "r²SCAN+rVV10 force constants in VASP, 3 runs (100 atoms): 433 to 782 s each on 16 vCPUs (AMD EPYC, Intel Xeon).", "r²SCAN+rVV10 elastic constants in VASP, 5 runs (100 atoms): 484 to 852 s each on 16 vCPUs (AMD EPYC).", "HSE06 levels in VASP, 4 runs (100 atoms): 88 to 829 s each on 16 vCPUs (AMD EPYC, Intel Xeon).", "r²SCAN optical spectrum in VASP, 4 runs (100 atoms): 343 to 610 s each on 16 vCPUs (AMD EPYC).", "r²SCAN response to a field in VASP, with no result: 75 s on 16 vCPUs (AMD EPYC).", "r²SCAN response to a field in VASP (again, by damped steps, as the Born charges had missed their sum rule) (100 atoms): 1,534 s on 16 vCPUs (AMD EPYC).", "r²SCAN+rVV10 elastic constants in VASP, with no result: 1,385 s on 16 vCPUs (Intel Xeon)."]}